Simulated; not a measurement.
{"formula": "CaLa2MgCo", "space_group": "P4/mmm", "property": "relaxed structure and formation energy", "method": {"name": "r²SCAN", "program": "dft", "known_error": "On alloys and other crystals with few anions or none in our tests, it missed measured formation enthalpies by 0.05 eV per atom and volumes by 1.5% on average. Its competing phases and elements may have used any of our builds. Put on one zero, their energies agreed within 0.13 meV per atom in nine of ten, but about one magnetic run in fifty ended in another state."}, "notes": ["A learned potential took the relaxation's first steps, and DFT finished it. No distortion of lower symmetry was looked for, except any that an order of spins or orbitals brings, so the crystal may be unstable against one.", "The hull is built from a list of measured and predicted phases of these elements, in the same method. Most of those were relaxed by a learned potential and then loosely by DFT, which in a few left the potential's cell as it was.", "In our tests the cohesive energies of 22 transition metals missed by 0.4 eV per atom on average, and a compound carries its elements' errors in proportion.", "The states at the Fermi level are averaged over about 0.1 eV.", "Our list of phases has no other structure of this formula, so none was compared.", "r²SCAN puts the magnetic metals Cr, Fe and Co too low in energy beside many of their compounds, so one that has been made can seem unstable, most of all where that element is among its competing phases. In our tests, the formation energies of CoSb, Co₂P, Zr₂Co, HfCo₂, FeGe, FeSi and Cr₃Si lay about 0.1 to 0.2 eV per atom above measured ones, but those of Pt's alloys with Cr or Fe (CrPt₃, FePt, FePt₃ and Fe₃Pt) lay about as far below."], "structure": {"cell": {"a": 5.195, "c": 5.807}, "sites": [["Ca", "1a", 0, 0, 0], ["La", "2e", 0, 0.5, 0.5], ["Mg", "1c", 0.5, 0.5, 0], ["Co", "1b", 0, 0, 0.5]], "relaxed_in": "r²SCAN", "before_relaxation": {"source": "a calculated one from the Alexandria database", "space_group": "P4/mmm", "cell": {"a": 5.259, "c": 5.725}, "sites": [["Ca", "1a", 0, 0, 0], ["La", "2e", 0, 0.5, 0.5], ["Mg", "1c", 0.5, 0.5, 0], ["Co", "1b", 0, 0, 0.5]]}}, "values": {"formation_energy_eV_per_atom": -0.002, "energy_above_hull_meV_per_atom": 78, "cohesive_energy_eV_per_atom": 3.28, "band_gap_eV": 0.0, "states_at_fermi_level_per_eV_per_atom": 0.81, "unenhanced_sommerfeld_coefficient_mJ_per_K2_per_mol_of_atoms": 1.91, "density_g_per_cm3": 4.25, "volume_Å3_per_atom": 31.34, "magnetic_order": "none", "dimensions_of_bonding": 3, "is_polar": false, "nearest_neighbours_Å": {"La–Co": 2.6, "Ca–Co": 2.9, "Ca–Mg": 3.67}, "neighbours": {"Ca": "2 Co at 2.90 Å (180° apart) and 4 Mg at 3.67 Å", "La": "2 Co at 2.60 Å (180° apart), 4 La at 3.67 Å, 4 Ca at 3.90 Å and 4 Mg at 3.90 Å", "Mg": "4 Ca at 3.67 Å and 8 La at 3.90 Å [cuboctahedron]", "Co": "4 La at 2.60 Å and 2 Ca at 2.90 Å"}, "lowest_mixture_of_other_formulas": [{"formula": "CaLaMg2", "space_group": "Fm-3m", "share_of_atoms": 0.4, "formation_energy_eV_per_atom": -0.12, "structure_is_from": "the Materials Project"}, {"formula": "LaCo", "space_group": "P6_3/mmc", "share_of_atoms": 0.333, "formation_energy_eV_per_atom": -0.07, "structure_is_from": "our own calculations"}, {"formula": "La4Co", "space_group": "I4_1/amd", "share_of_atoms": 0.167, "formation_energy_eV_per_atom": -0.05, "structure_is_from": "Alexandria"}, {"formula": "Ca", "share_of_atoms": 0.1}], "energy_above_that_mixture_meV_per_atom": 78}, "notes_on_the_results": {"notes": ["The formation energy is relative to fcc Ca, double hcp La, hcp Mg and ferromagnetic fcc Co (lower in r²SCAN than its usual form).", "No lower state came from starting with parallel or opposed spins."]}, "run_times": {"relaxation_and_ground_state": ["The learned potential PET-OMat, first guess at the structure, which DFT may not use (5 atoms): 9 s on 4 vCPUs (Intel Xeon).", "r²SCAN single point, 10 runs: from 12 s (5 atoms, 288 k-points, light settings) to 80 s (10 atoms, 144 k-points, spin-polarised, light settings) on 4 vCPUs (Intel Xeon), summing to 4.9 min.", "r²SCAN relaxation (5 atoms, 250 k-points, 5 steps): 26 s on 4 vCPUs (Intel Xeon).", "r²SCAN single point with band energies (5 atoms, 288 k-points, bands at 153 k-points): 12 s on 4 vCPUs (Intel Xeon).", "Together these used 23 vCPU-minutes."]}}